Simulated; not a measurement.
{"formula": "Ag3PS4", "space_group": "Pmn2_1", "property": "point defect", "of": {"defect": "F on S's site", "site": ["S", "4b", 0.2202, 0.6577, 0.5694]}, "method": {"name": "DD-RSH-CAM supercell at one k-point, with the atoms held where r²SCAN left them after a search in PBEsol, and corrected for its size", "program": "VASP 6.6.1, with our DFT code for the band gap and the permittivities, and pydefect 0.10.1 for the correction", "known_error": "Seventeen donors' levels were 0.19 eV from measured ones on average, but the six deeper than 0.1 eV were 0.4 off and the worst 1.7."}, "notes": ["Only the nearest neighbours are listed, so longer bonds may be left out.", "The remaining notes are on the crystal's structure and ground state.", "r²SCAN puts Cu's and Ag's filled d levels too high, so such a compound's gap is typically 0.6 to 1.1 eV too narrow, and can close."], "caution": "Some of these results are doubtful; see the notes after them.", "values": {"host_band_gap_eV": 2.67, "stable_charges": null, "transition_levels": [{"charges": "+1/-1", "above_valence_band_eV": null, "below_conduction_band_eV": null}]}, "structure": {"cell": {"a": 7.64, "b": 6.902, "c": 6.518}, "sites": [["Ag", "2a", 0, 0.1469, 0], ["Ag", "4b", 0.2245, 0.3006, 0.4476], ["P", "2a", 0, 0.806, 0.4711], ["S", "2a", 0, 0.0776, 0.6022], ["S", "2a", 0, 0.8084, 0.157], ["S", "4b", 0.2202, 0.6577, 0.5694]], "relaxed_in": "r²SCAN", "starting_structure": "a measured one from the Crystallography Open Database"}, "ground_state": {"method": "r²SCAN", "program": "our DFT code", "energy_above_hull_meV_per_atom": 0, "magnetic_order": "none"}, "notes_on_the_results": {"notes": ["Charges from +1 to −1 were calculated, in a supercell of 48 atoms whose images lie 9.5 Å apart. There, at one mean-value k-point, away from Γ, VASP relaxed eleven defect structures with PBEsol, and then, with r²SCAN, the best at each charge that the defect held. A relaxation stops, often at its first step in the second functional, once it is predicted to gain under 4 meV more in the first or 8 meV in the second, and that gain is counted. One that runs out of steps may have up to 50 meV left. The size correction (after Kumagai and Oba) uses a static permittivity of 8.8 to 9.7 by axis. Of three sites it is on the one that is lowest at a charge of +1, by 0.00 and 0.09 eV in PBEsol. Its other charges were started only there, and on another site its levels may differ.", "VASP then ran DD-RSH-CAM on three of the defect's structures and on the perfect cell, with the atoms held. Those are the states that were stable in r²SCAN or might become so, and the hybrid hasn't tested any other charge. The valence-band top is the perfect cell's highest level, moved by r²SCAN's step from its k-point to the true top, and the gap of 2.7 eV is DD-RSH-CAM's by our DFT code. DD-RSH-CAM's share of exact exchange falls from 100% at short range to 16% at long range, which is the inverse of the crystal's electronic permittivity, and is half way between at 0.4 Å.", "As the Fermi level rises through the gap, the defect's charge seems to go from +1 to −1. (+1/−1) isn't settled: at a charge of 0, the search for a trapped electron found only one that has at most a quarter of its orbital on any one atom, and whose depth this method can't give. Whatever that state's energy, the charges +1 and −1 cross 2.09 eV above the valence-band top and 0.58 eV below the conduction-band bottom, so the donor level is at least that deep. The charge of −1 may not be stable at all, since the state at a charge of 0 may lie lower.", "Counting from the valence-band top, the study from r²SCAN's energies, in HSE06's gap of 2.2 eV, has (+1/−1) at 1.58 eV. That puts (+1/−1) 0.66 eV below HSE06's conduction-band bottom.", "At a charge of +1, it has 1 P at 1.59 Å, where S had 1 P at 2.07 Å and 3 Ag at 2.52 to 2.59 Å, and lies 0.7 Å off the site, and 2 Ag atoms have moved 0.8 to 1.0 Å away from the defect's site. At a charge of −1, it has 3 Ag at 2.27 to 2.37 Å, where S had 1 P at 2.07 Å and 3 Ag at 2.52 to 2.59 Å, and lies 1.2 Å off the site.", "At a charge of +1, DD-RSH-CAM leaves a force of 1.0 eV/Å, net of any in the perfect cell, on an atom, so that state might gain up to some tenths of an eV by relaxing.", "At a charge of −1 at least one starting structure didn't settle, or rearranged the whole cell, and is left out.", "These further numbers aren't settled. By DD-RSH-CAM's own states, at +1, 0 and −1, (+1/0) lies 0.28 eV inside the conduction band."]}, "run_times": {"this_property": ["Our DFT code, r²SCAN DFPT permittivity and Born charges with their ground state (16 atoms, 48 k-points, further k-points of its own for the field's response): 68 s on 16 vCPUs (AMD EPYC).", "Our DFT code, RPA@r²SCAN dielectric matrix at one q-point with its ground state (16 atoms, 2 k-points, 1,434 empty bands, 150 eV screening cutoff): 40 s on 16 vCPUs (AMD EPYC).", "Our DFT code, DD-RSH-CAM single point (16 atoms, 36 k-points): 78 s on 16 vCPUs (AMD EPYC).", "Our DFT code, r²SCAN single point (16 atoms, 36 k-points): 15 s on 4 vCPUs (AMD EPYC).", "Our DFT code, HSE06 single point (16 atoms, 36 k-points): 75 s on 16 vCPUs (AMD EPYC).", "Our DFT code, r²SCAN single point with band energies (16 atoms, 54 k-points, bands at 4 k-points): 18 s on 4 vCPUs (AMD EPYC).", "Our DFT code, r²SCAN DFPT Γ-point phonons, permittivity and Born charges with their ground state (16 atoms, 48 k-points, further k-points of its own for the field's response): 1.9 min on 16 vCPUs (AMD EPYC).", "pydefect, finite-size charge corrections, 15 runs: 2 to 3 s each on 4 vCPUs, summing to 32 s.", "Its runs, timed or not, include those on the perfect crystal, and the semilocal search for the defect's structures."]}}